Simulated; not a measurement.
{"formula": "Ba2Zn(BO3)2", "space_group": "C2/m", "property": "band gap under pressure", "method": {"name": "r²SCAN, from cells of slightly less and more volume with the shape and atoms relaxed, at 0 K", "program": "dft", "known_error": "In our tests of r²SCAN on nine mostly stiff crystals without moments, the gap's dE/d ln V was on average 1.0 eV from the measured one and its dE/dP 7 meV per GPa, though a soft crystal's error per GPa can be many times that."}, "notes": ["The remaining notes are on the crystal's structure and ground state.", "The gap in r²SCAN is typically 20 to 30% too narrow, by our tests."], "caution": "The crystal's structure or ground state is in some doubt; see the notes after the results.", "structure": {"cell": {"a": 9.507, "b": 5.258, "c": 6.246, "beta": 117.12}, "sites": [["Ba", "4i", 0.2132, 0, 0.6782], ["Zn", "2a", 0, 0, 0], ["B", "4i", 0.4292, 0, 0.2275], ["O", "4i", 0.2743, 0, 0.1883], ["O", "8j", 0.0084, 0.2721, 0.247]], "relaxed_in": "r²SCAN", "starting_structure": "a calculated one from the Alexandria database"}, "values": {"gap_slope_with_pressure_meV_per_GPa": 63.9, "gap_slope_with_log_volume_eV": -4.43, "least_direct_gap_slope_with_log_volume_eV": -4.43, "hydrostatic_bulk_modulus_GPa": 69.3}, "ground_state": {"method": "r²SCAN", "program": "dft", "energy_above_hull_meV_per_atom": 19, "band_gap_eV": 4.52, "magnetic_order": "none"}, "notes_on_the_results": {"notes": ["With 2% less and more volume (steps of 0.02 in ln V), and the shape and atoms relaxed, the pressure changes by +1.53 and −1.24 GPa, which is a bulk modulus of 69.3 GPa. Each 1% of volume changes a by 0.46%, b by −0.06% and c by 0.50%, and the angles too.", "The r²SCAN gap changes by +88 meV when squeezed and by −89 meV when stretched, so dE/d ln V is −4.43 eV and dE/dP is 63.9 meV per GPa.", "The gap stays direct, so the least direct gap has nearly the same slope.", "The remaining notes are on the crystal's structure and ground state.", "The crystal lies 19 meV per atom above another structure of this formula, in space group Pca2_1."]}, "run_times": {"this_property": ["r²SCAN relaxation in a fixed cell, 9 runs (11 atoms, 288 k-points): from 11 s (2 steps) to 26 s (4 steps) on 16 vCPUs, summing to 2.7 min.", "r²SCAN single point with band energies, 3 runs (11 atoms, bands at 61 k-points): from 14 s (60 k-points) to 15 s (72 k-points) on 4 vCPUs (Intel Xeon), summing to 44 s.", "Together these used 46 vCPU-minutes."]}}